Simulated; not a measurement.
{"step": "CuCl* → Cu* + Cl*", "covered_by": "Cu*, 32 in the cell, or 21.9 a nm²", "face": "θ-CuAl₂(001)", "about": "Part of a network of reactions for the thermal atomic layer deposition of CuAl2 on itself. The slab was cut from the crystal at rev-vdW-DF2's lattice (a = 6.044, c = 4.870 Å), and is 7.1 Å thick, with its lowest 55% of atoms held and Al outermost. In rev-vdW-DF2 it had the lowest surface energy of 29 endings of 9 low-index faces that aren't polar, each in its smallest cell, at chemical potentials midway between those of the film's equilibria with its two neighbouring solids. In rev-vdW-DF2's tests of this slab with Cl, CO and an adatom, a finer k-mesh than the energies' moved an energy of adsorption by up to 0.07 eV (5.8%), a wider cell (where the site was the same) by 0.02 eV (1.8%), and more held layers by 0.10 eV (8.0%), where the percentages are of those energies' mean size. The film is taken to be this form of the crystal, though it may grow in another, or be amorphous.", "method": "Plane-wave PAW DFT in our DFT code. rev-vdW-DF2 made the structures and vibrations, from starts that learned potentials proposed, and r²SCAN+rVV10, optB88-vdW and RPBE are single points on those structures. optB88-vdW is close kin to rev-vdW-DF2, so their agreement shows little. RPBE has no dispersion, so it binds large fragments too weakly, to the slab and to each other. A star marks what is adsorbed. Energies are electronic, with no zero-point energy unless they say so. PET-MAD ran with D3 dispersion. The slab is Al64Cu24, with its lowest 48 atoms held, in a cell of 1.46 nm² by 25 Å, with a dipole correction. Its k-mesh is 3×3 for structures and 3×3 for energies, which are extrapolated from a Gaussian smearing of 0.2 eV. Each energy had a search for lower electronic states. rev-vdW-DF2's also tested for a magnet, and the other methods have spin only where it found one. In a bond or a structure the slab's atoms are marked (s) and the layer's (l), and z is from the slab's highest atom under the layer alone. Atoms count as bonded within 1.22 times the sum of their covalent radii plus 0.1 Å, and hollows of different stacking aren't told apart. Wavenumbers are with the slab held still, so by the reduced mass the stretch of a bond to one of its atoms is too low, by up to about half where that atom is much the lighter. The layer is held still too, so the stretch of a heavy atom's bond to one of its light atoms can be several times too low. The layer serves as the surface. Its atoms stay near their places in the lowest arrangement found in which all touch the slab, and none of the slab's moves by over about 1.8 Å. Each energy is taken against that layer alone. Whatever the equation names is added to the whole layer. Whether such a layer would form, or last at a process's temperature, isn't tested here. Each reactant and product is at its lowest found, in a cell of its own with the whole layer.", "the_layer_alone_in_rev-vdW-DF2": {"copies_by_their_bonds": {"Cu to 2 Al": 9, "Cu to 4 Al and 1 Cu": 8, "Cu to 1 Al": 6, "Cu to 3 Al": 5, "Cu to 7 Al and 1 Cu": 2, "Cu to 6 Al and 1 Cu": 1, "Cu to 6 Al and 2 Cu": 1}, "contacts_of_bonding_length_between_copies": {"Cu–Cu": 73}, "it_rebuilds_the_face": "It moves atoms of the slab by up to about 1.6 Å."}, "search": "The learned potential PET-MAD began 18 scans and 40 guesses with the bonds half made, and refined the lowest. DFT tried 3 of its lowest paths, and a lower one may exist. Moves between sites are taken to be faster than the step.", "known_errors": ["Against 15 barriers of small molecules on Ru, Rh, Ir and NiAl, derived from measurements (three are those of functionals that match molecular beams, one of them RPBE), the mean absolute error was 0.41 eV (46% of the mean size) in rev-vdW-DF2, 0.50 (55%) in r²SCAN+rVV10, 0.35 (39%) in optB88-vdW and 0.16 (18%) in RPBE. On average rev-vdW-DF2 put the 7 from the gas 0.56 eV (77%) too low, the 5 splittings on the surface 0.29 eV (31%) too low and the 3 recombinations 0.28 eV (22%) too high. In rev-vdW-DF2, 29 differences between them of over 0.2 eV (0.87 on average) were 58% off, and 86% had the right sign. So rev-vdW-DF2 missed our pass mark (0.2 eV and 25%, with differences under 50% off and 85% right in sign). RPBE met it. Trends between faces are barely tested. No measured case had a halogen, a precursor or a large ligand, or was on Mo or a silicide.", "In all 26 whole reactions that were checked against tabulated enthalpies (of metal halides, carbonyls and RuO₄), all four methods put the way from the gaseous precursor to the film too far uphill, by a mean 1.6 to 1.9 eV a molecule (47% to 57% of the mean size). Their spread doesn't show this error, and how it's shared among the steps is unknown.", "That check is of clean faces. Among spectators only two values were checked, water's binding among O on Ru and CO's barrier to burning among O on Rh (with 0.44 of a layer, against the measured 0.5), and the mean absolute error was 0.18 eV (20% of the mean size) in rev-vdW-DF2, 0.33 (37%) in r²SCAN+rVV10, 0.18 (21%) in optB88-vdW and 0.27 (30%) in RPBE. These are too few for a pass.", "A lower arrangement may exist. A fragment that is no step's reactant has seldom had such a start.", "Of 161 random states and tops on covered faces, a search twice as long from another seed found one lower by over 0.1 eV for 29 (18%), by 1.12 eV at most, and only a higher one for 25. It found one for 1 of the 2 that had none.", "In 14 random cases with no spin in the narrower cells, VASP's r²SCAN+rVV10 gave the saddles' heights over their two ends within 0.008 eV of this program's on average (1.0% of their mean size), and 0.04 eV at worst."], "outcome": "In DFT a rough band between a minimum of the reactants and one of the products showed no saddle above both, so the top is the highest minimum on it.", "top_above_the_free_molecule_eV": {"covered": {"rev-vdW-DF2": -3.22, "r²SCAN+rVV10": -4.08, "optB88-vdW": -3.11, "RPBE": -2.06, "range": "2.02 eV, 65% of their mean size (0.97 eV without RPBE)", "signs": "agree"}}, "top_above_the_products_eV": {"covered": {"r²SCAN+rVV10": -0.4, "optB88-vdW": 0.01, "RPBE": 0.35}}, "rates": {"about": "By transition-state theory, at kT/h over the highest in free energy of the top and the two sides, with no tunnelling, diffusion or count of equivalent paths. Where two fragments meet, a constant is per site, and is to be multiplied by both coverages. The adsorbate's atoms vibrate harmonically on a rigid slab, with imaginary modes and those under 50 cm⁻¹ raised to that, which understates the entropy of what is loosely bound. They leave out the layer's own vibrations and the entropy of its arrangements. The reactants apart have no energy here, so no rise to them is counted.", "°C": [200, 300, 400], "backward": {"rev-vdW-DF2_zero_point_change_to_the_top_eV": -0.01, "rev-vdW-DF2_prefactor_over_the_top_at_300_°C_per_s": "3.2e+13", "log10_rate_constant_per_s": {"rev-vdW-DF2": [13.0, 13.1, 13.1], "r²SCAN+rVV10": [13.0, 13.1, 13.1], "optB88-vdW": [13.0, 13.1, 13.1], "RPBE": [9.7, 10.5, 11.0], "range": [3.3, 2.6, 2.1], "range_without_RPBE": [0.0, 0.0, 0.0]}}}, "in_rev-vdW-DF2": {"apart": {"Cu*": "Cu to 1 Al and 6 Cu", "Cl*": "Cl to 3 Cu"}, "along_the_path": {"before": {"eV_against_the_top_on_the_structures_mesh": 0.0, "parting_Cu1–Cl2_Å": 2.63, "bonded": "Cu to 1 Al and 6 Cu; Cl to 2 Cu"}, "top": {"eV_against_the_top_on_the_structures_mesh": 0.0, "parting_Cu1–Cl2_Å": 2.63, "bonded": "Cu to 1 Al and 6 Cu; Cl to 2 Cu"}, "after": {"eV_against_the_top_on_the_structures_mesh": -0.06, "parting_Cu1–Cl2_Å": 3.68, "bonded": "Cu to 1 Al and 6 Cu; Cl to 2 Cu"}}, "at_the_top": {"bonds_to_the_slab_Å": {"Cu1–Cu(l)": [2.41, 2.43, 2.5, 2.6, 2.65, 2.74], "Cu1–Al(s)": [2.79], "Cl2–Cu(l)": [2.33, 2.38]}, "own_bonds_Å": {"Cu1–Cl2": 2.63}, "bader_charge_e": -0.48, "bader_charges_e": {"Cu1": 0.05, "Cl2": -0.54}, "work_function_eV": {"the_layer_alone": 4.7, "with_it": 4.87}, "wavenumbers_cm-1": "46 107 112 122 155 204", "structure_Å": "Cu1 0.00 0.00 2.31; Cl2 -0.94 -1.71 4.07; Al(s) -0.03 0.05 -0.48; Cu(l) -1.61 -1.28 1.05; Cu(l) 1.83 -0.95 0.90; Cu(l) 0.23 -2.73 2.33; Cu(l) -2.48 0.78 2.36; Cu(l) 1.27 1.87 1.43; Cu(l) -1.09 1.87 0.77; Cu(l) -2.73 -2.64 2.80"}}, "notes": ["CuCl* has no energy on this layer, as no state was found in which both stay whole.", "The equation's Cu* is a further atom on the whole layer, which is often bound more weakly than the layer's own, and its coverage isn't the layer's.", "On the clean face's lowest proposed path DFT found no saddle, as it only falls towards the products, so there is no top to compare.", "Where a top lies below the reactants or the products, the barrier is only the rise to the higher of those."], "doubts": ["Some of these results are doubtful; see the notes after them."], "notes_on_the_results": {"doubts": ["Cu* moves distant atoms of the slab or the layer by up to 1.02 Å, so its energy may include a change of the face itself.", "Cu* on the clean face moves distant atoms of the slab by up to 0.63 Å, so its energy may include a change of the face itself.", "Cl* moves distant atoms of the slab or the layer by up to 1.59 Å, so its energy may include a change of the face itself.", "The top moves distant atoms of the slab or the layer by up to 1.12 Å, so its energy may include a change of the face itself.", "The layer itself may not last. In rev-vdW-DF2 a structure of it in which one of the slab's atoms left its site lay 0.98 eV lower, and was set aside.", "Another path has a saddle in rev-vdW-DF2, at +0.11 eV from this top."]}, "run_times": ["a search for a fragment's layers with the learned potential PET-MAD (123 atoms): 3,510 s on 16 vCPUs (AMD EPYC).", "anneals by molecular dynamics, and relaxations with a learned potential, and not DFT (120 atoms): 101 s on one shared H100.", "relaxations with a learned potential, and not DFT (120 atoms): 2 s on one shared H100.", "rev-vdW-DF2 relaxation of a slab in our DFT code, 4 runs (120 atoms): 137 to 275 s each on 32 vCPUs (AMD EPYC).", "rev-vdW-DF2 single point on a slab in our DFT code, with a search for lower electronic states, 6 runs (120 to 122 atoms): 57 to 1,033 s each on 16 vCPUs (AMD EPYC, Intel Xeon).", "a search for a fragment's poses with the learned potential PET-MAD (122 atoms): 552 s on 16 vCPUs (Intel Xeon).", "a search for a step's saddles with the learned potential PET-MAD (122 atoms): 843 s on 16 vCPUs (AMD EPYC).", "rev-vdW-DF2 search for a saddle and its ends in our DFT code, with the learned potential PET-MAD choosing the steps (122 atoms): 3,245 s on 32 vCPUs (Intel Xeon).", "r²SCAN+rVV10 single point on a slab in our DFT code, with a search for lower electronic states, 3 runs (120 to 122 atoms): 219 to 1,488 s each on 16 vCPUs (AMD EPYC, Intel Xeon).", "optB88-vdW single point on a slab in our DFT code, with a search for lower electronic states, 3 runs (120 to 122 atoms): 53 to 197 s each on 16 vCPUs (AMD EPYC, Intel Xeon).", "RPBE single point on a slab in our DFT code, with a search for lower electronic states, 3 runs (120 to 122 atoms): 49 to 189 s each on 16 vCPUs (AMD EPYC, Intel Xeon).", "rev-vdW-DF2 force constants of an adsorbate by finite differences in our DFT code (122 atoms): 772 s on 16 vCPUs (Intel Xeon).", "rev-vdW-DF2 relaxation of a slab in our DFT code (120 atoms): 1,114 s on 16 vCPUs (Intel Xeon)."]}